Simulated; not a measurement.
{"formula": "AlNbO4", "space_group": "P2/c", "property": "phonon spectrum", "method": {"name": "harmonic phonons by finite displacements in r²SCAN", "program": "The DFT code for the forces and phonopy 4.13 for the interpolation, with our own scripts for the force constants and sums", "known_error": "In our tests of r²SCAN on insulators without moments, the highest optical frequency at Γ, without any longitudinal shift, was typically 1.3% from the measured one (91 crystals) and the entropy at 298 K 1.2% (62), with nine in ten within about 6 and 4%, but one soft polar mode was 30% too low."}, "notes": ["The force constants are from frozen waves at 10 distinct wavevectors, on a superlattice that is at least 13 Å across.", "The LO–TO splitting is from Born charges and ε∞ found by perturbation theory with r²SCAN.", "The optical frequencies at Γ are without the shift of the longitudinal modes.", "The sums over the modes are given whether or not the crystal survives to each temperature, and leave out anharmonicity and thermal expansion.", "An instability between the calculated wavevectors could be missed, as could a weak one to a uniform strain.", "The Debye temperature is that of a Debye spectrum with the same mean frequency, and can lie far from the usual one, which rests on the sound waves.", "The dispersion's lines are in the reciprocal axes of the conventional cell, and run from Γ up to the wave that doubles the primitive cell. A point with * is interpolated, which is least sure for the lowest branches, and can make a real mode imaginary. At ζ = 0 the longitudinal modes have their shift for that direction.", "Wavevectors q are in the reciprocal axes of the conventional cell.", "The remaining notes are on the crystal's structure and ground state.", "In a wide-gap oxide of Ti, V, Nb, Ta, Mo or W, the gap in r²SCAN is typically 0 to 15% below the measured edge of absorption, by our tests."], "values": {"has_imaginary_modes": false, "highest_frequency_cm-1": 882, "optical_frequencies_at_gamma_cm-1": [156, 184, 216, 221, 222, 262, 276, 297, 339, 344, 374, 374, 377, 378, 403, 408, 436, 460, 463, 490, 494, 501, 514, 535, 541, 573, 611, 630, 638, 677, 767, 770, 847], "highest_longitudinal_frequency_at_gamma_cm-1": 875, "frequencies_at_zone_boundary_cm-1": {"q = (0, 1/2, 0)": [70, 96, 163, 175, 193, 219, 235, 248, 255, 306, 334, 338, 349, 355, 358, 370, 414, 415, 424, 457, 469, 470, 478, 481, 490, 540, 543, 571, 595, 603, 637, 695, 728, 762, 823, 850], "q = (0, 0, 1/2)": [107, 107, 181, 181, 199, 199, 253, 253, 277, 277, 294, 294, 353, 353, 384, 384, 414, 414, 420, 420, 433, 433, 483, 483, 524, 524, 551, 551, 595, 595, 663, 663, 806, 806, 819, 819], "q = (1/2, 0, 1/2)": [108, 108, 183, 183, 242, 242, 246, 246, 272, 272, 319, 319, 331, 331, 356, 356, 398, 398, 434, 434, 469, 469, 482, 482, 515, 515, 560, 560, 591, 591, 615, 615, 759, 759, 847, 847], "q = (1/2, 1/2, 0)": [114, 144, 159, 180, 204, 222, 258, 271, 275, 299, 300, 325, 329, 338, 367, 380, 396, 400, 417, 450, 456, 487, 488, 491, 509, 511, 541, 557, 581, 600, 652, 672, 703, 748, 844, 857], "q = (1/2, 0, 0)": [116, 141, 150, 156, 218, 222, 241, 259, 264, 299, 312, 320, 326, 334, 349, 353, 375, 395, 426, 433, 457, 492, 496, 509, 516, 526, 536, 561, 593, 614, 634, 637, 701, 824, 831, 871], "q = (0, 1/2, 1/2)": [118, 118, 196, 196, 231, 231, 268, 268, 275, 275, 315, 315, 359, 359, 383, 383, 406, 406, 416, 416, 462, 462, 490, 490, 491, 491, 538, 538, 610, 610, 656, 656, 778, 778, 830, 830], "q = (1/2, 1/2, 1/2)": [135, 135, 170, 170, 203, 203, 253, 253, 299, 299, 320, 320, 340, 340, 359, 359, 410, 410, 444, 444, 470, 470, 480, 480, 517, 517, 534, 534, 588, 588, 652, 652, 747, 747, 833, 833]}, "dispersion_cm-1": {"(ζ, 0, 0)": {"ζ = 0": [0, 0, 0, 156, 184, 216, 221, 231, 262, 276, 323, 339, 344, 374, 374, 378, 400, 403, 408, 436, 460, 490, 494, 501, 513, 529, 535, 560, 573, 630, 638, 677, 767, 770, 847, 859], "ζ = 1/4*": [72, 89, 145, 160, 171, 218, 238, 250, 257, 289, 313, 338, 341, 345, 362, 372, 390, 403, 421, 428, 455, 485, 491, 510, 516, 529, 549, 559, 563, 601, 667, 670, 703, 811, 831, 869], "ζ = 1/2": [116, 141, 150, 156, 218, 222, 241, 259, 264, 299, 312, 320, 326, 334, 349, 353, 375, 395, 426, 433, 457, 492, 496, 509, 516, 526, 536, 561, 593, 614, 634, 637, 701, 824, 831, 871]}, "(0, ζ, 0)": {"ζ = 0": [0, 0, 0, 156, 184, 216, 221, 222, 276, 297, 299, 339, 344, 374, 377, 378, 389, 408, 436, 455, 460, 463, 494, 501, 514, 535, 541, 561, 611, 623, 638, 677, 735, 770, 825, 847], "ζ = 1/4*": [49, 61, 118, 161, 189, 203, 230, 249, 276, 284, 327, 338, 346, 360, 371, 373, 393, 418, 428, 451, 464, 469, 483, 489, 516, 537, 539, 566, 602, 613, 638, 686, 733, 766, 823, 849], "ζ = 1/2": [70, 96, 163, 175, 193, 219, 235, 248, 255, 306, 334, 338, 349, 355, 358, 370, 414, 415, 424, 457, 469, 470, 478, 481, 490, 540, 543, 571, 595, 603, 637, 695, 728, 762, 823, 850]}, "(0, 0, ζ)": {"ζ = 0": [0, 0, 0, 156, 184, 221, 221, 262, 276, 291, 299, 339, 344, 374, 374, 378, 403, 408, 415, 436, 460, 466, 490, 494, 501, 534, 535, 573, 601, 630, 638, 677, 767, 770, 843, 847], "ζ = 1/4*": [67, 75, 137, 182, 195, 205, 223, 253, 264, 274, 295, 321, 346, 374, 383, 394, 401, 405, 425, 434, 437, 457, 471, 492, 524, 532, 543, 558, 593, 608, 651, 675, 779, 793, 833, 837], "ζ = 1/2": [107, 107, 181, 181, 199, 199, 253, 253, 277, 277, 294, 294, 353, 353, 384, 384, 414, 414, 420, 420, 433, 433, 483, 483, 524, 524, 551, 551, 595, 595, 663, 663, 806, 806, 819, 819]}}, "density_of_states": {"bin_width_cm-1": 50, "percent_of_modes": [0, 1, 5, 6, 7, 9, 9, 9, 10, 10, 10, 5, 5, 3, 2, 3, 5, 1]}, "mean_frequency_cm-1": 431, "mean_frequency_by_element_cm-1": {"Al": 390, "Nb": 252, "O": 485}, "debye_temperature_of_the_mean_frequency_K": 826, "widest_gap_cm-1": 0, "zero_point_energy_meV_per_atom": 80.1, "vibrational_free_energy_meV_per_atom": {"50 K": 80, "100 K": 79, "200 K": 74, "298 K": 63, "600 K": -6, "1000 K": -150}, "vibrational_entropy_J_per_K_mol_atoms": {"50 K": 0.4, "100 K": 2.3, "200 K": 8.2, "298 K": 14.2, "600 K": 28.4, "1000 K": 40.4}, "isochoric_heat_capacity_J_per_K_mol_atoms": {"50 K": 1.2, "100 K": 4.9, "200 K": 12.7, "298 K": 17.4, "600 K": 22.5, "1000 K": 24.0}, "isochoric_specific_heat_at_298_K_J_per_g_K": 0.568, "mean_on_site_force_constant_N_per_m": {"Al": 269, "Nb": 506, "O": 254}, "rms_displacement_along_one_axis_at_298_K_Å": {"Al": 0.061, "Nb": 0.057, "O": 0.068}, "rms_displacement_along_one_axis_at_0_K_Å": {"Al": 0.043, "Nb": 0.032, "O": 0.051}, "rms_displacement_by_axis_at_298_K_Å": {"Al": {"a": 0.062, "b": 0.064, "c": 0.059}, "Nb": {"a": 0.059, "b": 0.059, "c": 0.053}, "O": {"a": 0.068, "b": 0.069, "c": 0.066}}}, "measured": ["Measured on NbAlO4 (C2/m): heat capacity 98.88 J/(mol K) (polycrystal, 273 K, DSC).", "Measured on NbAlO4 (C2/m): heat capacity 98.88 J/(mol K), or 16.48 J/(K·mol of atoms) (polycrystal, 273 K, DSC).", "Measured on NbAlO4 (C2/m): heat capacity 16.48 J/(K·mol of atoms) (polycrystal, 273 K, DSC)."], "structure": {"cell": {"a": 4.542, "b": 5.45, "c": 4.867, "beta": 91.88}, "sites": [["Al", "2e", 0, 0.1572, 0.25], ["Nb", "2f", 0.5, 0.6894, 0.25], ["O", "4g", 0.2227, 0.11, 0.9299], ["O", "4g", 0.2665, 0.3817, 0.4137]], "relaxed_in": "r²SCAN", "starting_structure": "a calculated one from the Alexandria database"}, "ground_state": {"method": "r²SCAN", "program": "dft", "energy_above_hull_meV_per_atom": 15, "magnetic_order": "none"}, "notes_on_the_results": {"notes": ["The zone's boundary is listed only where a wave doubles the cell. The softest mode there has 74% of its kinetic energy on Nb, 13% on O and 12% on Al, and moves the atoms mostly along a. Nb moves furthest.", "The spectrum has no gap wider than 6 cm⁻¹.", "The remaining notes are on the crystal's structure and ground state.", "The crystal lies 15 meV per atom above another structure of this formula, one from the Materials Project in space group C2/m."]}, "run_times": {"this_property": ["r²SCAN single point, 21 runs (12 atoms, 128 k-points): 9 to 21 s each on 4 vCPUs (AMD EPYC), summing to 6.0 min.", "r²SCAN single point, 101 runs: from 7 s (24 atoms, 64 k-points) to 31 s (48 atoms, 32 k-points) on 16 vCPUs, summing to 26 min.", "r²SCAN DFPT permittivity and Born charges with their ground state (12 atoms, 90 k-points, further k-points of its own for the field's response): 10 s on 16 vCPUs (AMD EPYC).", "phonopy, phonon spectrum and thermal properties from given force constants (12 atoms): 10 s on 4 vCPUs (Intel Xeon).", "phonopy, phonon density of states from given force constants (12 atoms): 4 s on 4 vCPUs (Intel Xeon).", "phonopy, phonon dispersion from given force constants (12 atoms): 2 s on 4 vCPUs (Intel Xeon).", "Together these used 7.4 vCPU-hours."]}}